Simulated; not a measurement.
{"formula": "Cs2NaMnF6", "space_group": "C2/m", "property": "dielectric response", "method": {"name": "r²SCAN+U (U = 1.7 eV on Mn) finite displacements for the vibrations and the Born charges, by forces and Berry phases, and HSE06 perturbation theory for the electronic permittivity, at 0 K, in its magnetic order", "program": "dft", "known_error": "In our tests of this method on magnetic insulators in which HSE06 gave a value, most of them with a U, the electronic permittivity was typically 5% from the measured one (12 crystals, whose mean errors reached 10%), and the static one typically 7% (15, many measured at room temperature, whose mean errors reached 21%)."}, "notes": ["Perturbation theory here doesn't take r²SCAN with spin, so the electronic permittivity is HSE06's, on the same structure.", "The indices and the reflectance, at normal incidence, hold well below the gap and above the vibrations, and the polarisability is by Clausius and Mossotti's relation. A single permittivity is a mean over directions, and the single index and the reflectance follow from the mean electronic permittivity. The principal indices are listed lowest first, and the birefringence is their spread.", "Tensors have x along a and y in the plane of a and b, and a Born tensor is that of the atom at its site's listed position, with a row for each direction of the field. An element's sites are numbered in the structure's order.", "The listed frequencies are harmonic, at Γ and transverse, with each degenerate set given once. Stability away from Γ wasn't calculated.", "The remaining notes are on the crystal's structure and ground state.", "In our tests on five chlorides and bromides, the gap in r²SCAN with a U was up to 1.5 eV too narrow. We have tested no fluoride, whose gap may be several eV too narrow.", "r²SCAN+U can choose the wrong magnetic order, or give one to a crystal that really has none.", "With a U, an order of the d orbitals can distort a crystal far more than it really does."], "caution": "The crystal's structure or ground state is in some doubt; see the notes after the results.", "structure": {"cell": {"a": 11.012, "b": 6.161, "c": 10.757, "beta": 109.4}, "sites": [["Cs", "4i", 0.1358, 0, 0.383], ["Cs", "4i", 0.2778, 0, 0.8484], ["Na", "4i", 0.4114, 0, 0.2107], ["Mn", "2a", 0, 0, 0], ["Mn", "2d", 0, 0.5, 0.5], ["F", "4i", 0.1986, 0, 0.112], ["F", "4i", 0.3894, 0, 0.6253], ["F", "8j", 0.032, 0.2166, 0.8921], ["F", "8j", 0.1021, 0.2878, 0.6116]], "relaxed_in": "r²SCAN+U (U = 1.7 eV on Mn)", "starting_structure": "a calculated one from the Materials Project"}, "values": {"static_permittivity": 6.48, "electronic_permittivity": 2.26, "ionic_permittivity": 4.22, "refractive_index": 1.5, "principal_refractive_indices": [1.491, 1.501, 1.514], "birefringence": 0.023, "reflectance_below_the_gap": 0.04, "electronic_polarisability_Å3_per_formula_unit": 12.1, "static_permittivity_tensor": [[6.16, 0, -0.26], [0, 6.34, 0], [-0.26, 0, 6.94]], "electronic_permittivity_tensor": [[2.23, 0, -0.01], [0, 2.29, 0], [-0.01, 0, 2.25]], "born_charges_e": [{"site": "Cs1", "mean": 1.34, "tensor": [[1.32, 0, -0.03], [0, 1.39, 0], [0.01, 0, 1.3]]}, {"site": "Cs2", "mean": 1.37, "tensor": [[1.36, 0, -0.05], [0, 1.43, 0], [-0.07, 0, 1.31]]}, {"site": "Na", "mean": 1.14, "tensor": [[1.1, 0, 0.01], [0, 1.11, 0], [-0.03, 0, 1.22]]}, {"site": "Mn1", "mean": 2.91, "tensor": [[2.81, 0, -0.07], [0, 2.98, 0], [-0.14, 0, 2.94]]}, {"site": "Mn2", "mean": 2.93, "tensor": [[2.87, 0, 0.06], [0, 3.03, 0], [0.1, 0, 2.88]]}, {"site": "F1", "mean": -1.19, "tensor": [[-1.34, 0, -0.21], [0, -1.07, 0], [-0.19, 0, -1.15]]}, {"site": "F2", "mean": -1.2, "tensor": [[-1.32, 0, 0.37], [0, -1.09, 0], [0.29, 0, -1.2]]}, {"site": "F3", "mean": -1.09, "tensor": [[-0.98, -0.22, 0.13], [-0.23, -1.2, 0.36], [0.16, 0.36, -1.1]]}, {"site": "F4", "mean": -1.09, "tensor": [[-1.01, 0.22, -0.17], [0.21, -1.18, 0.41], [-0.15, 0.36, -1.09]]}], "infrared_active_frequencies_cm-1": [54, 55, 64, 81, 95, 96, 104, 108, 129, 161, 161, 165, 180, 189, 202, 214, 215, 236, 268, 273, 280, 282, 287, 310, 338, 351, 535, 543, 544, 579], "permittivity_that_each_adds": [0.04, 0.02, 0.07, 0.85, 0.5, 0.47, 0.28, 0.32, 0.02, 0.01, 0.06, 0.15, 0.0, 0.05, 0.17, 0.0, 0.1, 0.31, 0.06, 0.08, 0.0, 0.01, 0.03, 0.04, 0.06, 0.25, 0.16, 0.0, 0.09, 0.02], "other_optical_frequencies_cm-1": [52, 55, 61, 71, 75, 76, 86, 92, 100, 110, 126, 131, 184, 203, 209, 216, 221, 222, 256, 265, 269, 286, 301, 309, 330, 515, 531], "highest_polar_longitudinal_frequency_cm-1": 592}, "ground_state": {"method": "r²SCAN+U", "program": "dft", "energy_above_hull_meV_per_atom": 0, "magnetic_order": "ferromagnetic", "kind_of_order_is_decided_in_this_method": false}, "notes_on_the_results": {"notes": ["Of the 4.22 that the ions add to the mean permittivity, 0.85 comes from the vibration at 81 cm⁻¹ (kinetic energy 46% Cs, 33% F and 15% Mn), 0.50 from that at 95 cm⁻¹ (38% Cs, 37% F and 18% Mn) and 0.47 from that at 96 cm⁻¹ (39% Cs, 38% F and 16% Mn). The polar vibrations' mean frequency, weighted by what each adds and taken over inverse squares, is 111 cm⁻¹. That leaves out those under 64 cm⁻¹, which together add only 0.06.", "The lowest optical vibration's kinetic energy is 72% Cs and 25% F, and the highest one's 56% F and 43% Mn.", "The structure's symmetry forbids piezoelectricity.", "For comparison, the crystal was relaxed again and calculated wholly in PBEsol, with a U of 3.9 eV on Mn. Its volume there is 0.4% smaller. Its gap on the k-mesh is then 1.68 eV. That gives a mean electronic permittivity of 2.44 and a static one of 7.89, with the lowest vibration at 42 cm⁻¹. That relaxation, and any run in PBEsol with phonons or Berry phases, count in this record's times, but not in its values.", "The remaining notes are on the crystal's structure and ground state.", "The crystal's relaxation began in space group R-3m with 20 atoms in the primitive cell, and didn't keep that symmetry.", "The magnetic order is undecided, since the lowest states are too close to rank with confidence."]}, "run_times": {"this_property": ["r²SCAN+U finite-difference Γ-point phonons with their ground state (20 atoms, 64 k-points, spin-polarised): 13 min on 16 vCPUs (Intel Xeon).", "r²SCAN+U single point with Berry-phase polarisation, 37 runs (20 atoms, 75 k-points, spin-polarised): 9 to 95 s each on 16 vCPUs, summing to 18 min.", "HSE06 single point (20 atoms, 15 k-points, spin-polarised): 97 s on 16 vCPUs (AMD EPYC).", "HSE06 DFPT permittivity and Born charges with their ground state (20 atoms, 15 k-points, further k-points of its own for the field's response, spin-polarised): 4.9 min on 32 vCPUs (Intel Xeon).", "PBEsol+U single point, 4 runs (20 atoms, spin-polarised): from 10 s (18 k-points, light settings) to 18 s (30 k-points) on 4 vCPUs (AMD EPYC), summing to 54 s.", "PBEsol+U single point (20 atoms, 108 k-points, spin-polarised): 17 s on 16 vCPUs (AMD EPYC).", "PBEsol+U search for the lowest filling of the orbitals, 2 runs (20 atoms, 15 k-points, spin-polarised, light settings): 11 to 31 s each on 4 vCPUs (AMD EPYC).", "PBEsol+U relaxation (20 atoms, 30 k-points, spin-polarised, 6 steps): 13 s on 16 vCPUs (AMD EPYC).", "PBEsol+U single point with band energies, 2 runs (20 atoms, 108 k-points, spin-polarised): 23 s (bands at 78 k-points) and 25 s (bands at 44 k-points) on 16 vCPUs (AMD EPYC).", "PBEsol+U DFPT Γ-point phonons, permittivity and Born charges with their ground state (20 atoms, 64 k-points, further k-points of its own for the field's response, spin-polarised): 94 s on 16 vCPUs (AMD EPYC).", "Together these used 12 vCPU-hours."]}}